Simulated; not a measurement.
{"formula": "Sr2N2Br", "space_group": "C2/c", "property": "effective masses", "method": {"name": "r²SCAN without spin–orbit coupling or phonons, as the bare bands' conductivity masses, averaged over each edge's carriers at 300 K", "program": "The DFT code and BoltzTraP2 26.3.1", "known_error": "We have no test on magnets or on bands as narrow as its holes', whose masses depend strongly on the functional, and whose real carriers often hop as small polarons."}, "notes": ["A carrier's mass is the harmonic mean over directions.", "The distance to the next band is the least at one k-point, among the states within 0.1 eV of the edge.", "The moments are held in their order, which a real crystal may have lost at 300 K. Another order, even of nearly the same energy, can halve or double a heavy mass.", "The remaining notes are on the crystal's structure and ground state.", "r²SCAN can choose the wrong magnetic order, or give one to a crystal that really has none."], "caution": "Some of these results are doubtful; see the notes after them.", "structure": {"cell": {"a": 15.155, "b": 4.166, "c": 6.89, "beta": 102.01}, "sites": [["Sr", "8f", 0.1528, 0.2054, 0.16], ["N", "8f", 0.2234, 0.3592, 0.5272], ["Br", "4e", 0, 0.7311, 0.25]], "relaxed_in": "r²SCAN", "starting_structure": "a calculated one from the Alexandria database"}, "values": {"electron_mass_mₑ": 0.98, "electron_masses_by_direction_mₑ": {"along b": 0.45, "at 7° from c": 1.3, "at 7° from the normal to the bc plane": 11}, "electron_density_of_states_mass_mₑ": 2.5, "effective_density_of_conduction_states_at_300_K_per_cm3": 1e+20, "distance_to_the_next_conduction_band_of_its_spin_eV": 0.06, "hole_mass_mₑ": 4.5, "hole_masses_by_direction_mₑ": {"along b": 2.3, "at 29° from the normal to the ab plane": 6.3, "at 6° from [10−1]": 14}, "hole_density_of_states_mass_mₑ": 5.9, "effective_density_of_valence_states_at_300_K_per_cm3": 3.6e+20, "distance_to_the_next_valence_band_of_its_spin_eV": 0.0}, "ground_state": {"method": "r²SCAN", "program": "dft", "energy_above_hull_meV_per_atom": 3, "magnetic_order": "antiferromagnetic"}, "notes_on_the_results": {"notes": ["The gap of these bands, 0.18 eV, is well under HSE06's, 0.98, so their edges may be other states than the real ones, or have other shapes.", "The magnetic cell is twice as large as the crystal's primitive cell. That folds the bands, so the next band can be the same one, brought from another wavevector.", "The remaining notes are on the crystal's structure and ground state.", "In its magnetic order, a distortion shifts atoms by up to 0.01 Å, which is averaged out in the structure that is given.", "In r²SCAN, a gap as narrow as this crystal's is often half the real one, or less."]}, "run_times": {"this_property": ["r²SCAN single point with band energies, 6 runs (20 atoms, 280 k-points, spin-polarised): from 71 s (bands at 1 k-point) to 3.8 min (bands at 320 k-points) on 16 vCPUs, summing to 14 min.", "BoltzTraP2, band interpolation and Boltzmann transport (20 atoms, 14 bands, 604 irreducible k-points): 7 s on 4 vCPUs (AMD EPYC).", "Together these used 3.8 vCPU-hours."]}}